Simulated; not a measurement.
{"material": "amorphous Ti₀.₉Er₀.₁O₁.₉₅ on Si", "family": "amorphous insulators on silicon, germanium and other cubic channels", "design": {"channel": "Si", "host": "Ti", "guest": "Er", "share": 0.1, "nitrogen": 0}, "what": "one periodic stack of amorphous Ti₀.₉Er₀.₁O₁.₉₅ and Si(001), with two interfaces", "formula": "Er4Ti35O92Si88", "method": "A stack is periodic, with two abrupt interfaces on Si(001), and has no native oxide, interlayer, hydrogen or fixed charge. The insulator has just enough extra anions to take the electrons of the faces' cut bonds. The insulator was melted and quenched between the faces by the learned potential PET-MAD, with every mass set to 25 u, under restraints that keep the channel whole, its back bonds free of anions, the anions apart and the film unpolarised. Then r²SCAN relaxed it for up to about eight steps at one k-point, with the channel's inner planes held, and lined up the two sides by the potentials at their atoms. The insulator's edges are medians over 6 cells of the glass alone, which PET-MAD quenched and r²SCAN relaxed. They are from PBE0 with 1/ε∞ of exact exchange, in one snapshot of PET-MAD's zero-point and 300 K vibrations. The channel's edges are HSE06's at r²SCAN's lattice, with the valence edge raised as spin–orbit coupling raises r²SCAN's. The code is our DFT code, but for the channel's lattice and spin–orbit shift and the glass's ε∞, which are VASP's.", "check_against_measurements": {"summary": "This method failed its check, against internal photoemission from one group on 12 channels and photoemission from seven groups on silicon. Between channels, a change in the insulator's conduction edge over the channel's valence edge was 0.68 eV off (root mean square), where 0.5 was allowed and predicting no change gives 0.70. A change of insulator was 0.69 eV off for electrons, against 0.64, and 0.87 for holes, against 0.92. Without silica, both were about twice as far off as predicting no change. Against internal photoemission, the conduction edges of insulators other than silica lay 0.5 eV too low on silicon, on average, and 0.5 eV too high on germanium. Barriers for holes were 0.7 eV too high on average, and Al₂O₃'s and HfO₂'s on silicon 0.9 to 2.3 eV too high. Nine of the alloy channels weren't compared, SiGe among them. The channel's gap, which the barrier for electrons subtracts, is unchecked, as are the density, the permittivity and the bonds.", "properties": {}}, "known_limit": "Where our DFT code holds a lanthanide's 4f shell in the core, it uses pslibrary's PAW files with an added f projector. That projector was set by agreement with VASP, so a repeat in VASP isn't wholly independent.", "caveats": ["The potential feels no long-range field, and it sets where the ions near the interface end up, and so the interface's dipole. Melting eight pairs again in r²SCAN moved their mean barriers by up to 0.7 eV, and the standard errors leave that out.", "A stack has a gap if r²SCAN gives it over 0.3 eV at its one k-point. The others are averaged in, and the mean is unsound if they are the majority.", "The learned potential treated Er as Y. DFT has Er with its 4f shell in the core, so the edges leave out any 4f levels.", "By our own rule, a cell is partly crystallised if its cations' strongest Bragg peak is over half a perfect crystal's. Glassy ones have 0.15 to 0.4 of it, and some lie between.", "The hybrid's gaps of these glasses can miss those of real films by about 2 eV either way. Silica's is 9.9 eV against a measured 8.9 (Afanas'ev and Stesmans, 2000)."], "against_photoemission": "This very pair wasn't compared. In the check's TiO₂ on Si, the barrier for holes is 1.13 eV above one group's measured value. This design may miss by another amount.", "this_stack": {"electron_barrier_ev": 0.441, "hole_barrier_ev": 3.312, "r2scan_gap_at_one_k_point_ev": 0.47}, "mean_of_all_stacks": {"electron_barrier_ev": 0.252, "hole_barrier_ev": 3.5, "percent_with_a_gap": 50.0}, "partly_crystallised": false, "strongest_bragg_peak_of_the_cations": 0.214, "mean_atom_of_the_channel_faces": {"bonds_to_insulator_anions": 2.0, "bonds_to_insulator_cations": 0.0, "bonds_along_the_face": 0.0, "share_with_under_four_bonds": 0.0}, "largest_force_left_ev_angstrom": 0.101, "quench_ps": 14.1, "structure_from_learned_potential": {"lattice_angstrom": [[10.88, 0.0, 0.0], [0.0, 10.88, 0.0], [0.0, 0.0, 30.766]], "sites_fractional": [["Si", 0.0111, 0.021, 0.4406], ["Si", 0.2204, 0.2363, 0.4416], ["Si", 0.0208, 0.5184, 0.4391], ["Si", 0.2329, 0.7187, 0.4481], ["Si", 0.4988, 0.0262, 0.4428], ["Si", 0.7231, 0.212, 0.4423], ["Si", 0.521, 0.51, 0.4423], ["Si", 0.7221, 0.7275, 0.4408], ["Si", 0.1236, 0.3773, 0.3947], ["Si", 0.3648, 0.1297, 0.3968], ["Si", 0.1331, 0.8745, 0.4029], ["Si", 0.3742, 0.6197, 0.4], ["Si", 0.6274, 0.3681, 0.3991], ["Si", 0.8645, 0.1143, 0.3953], ["Si", 0.6113, 0.8753, 0.4004], ["Si", 0.8734, 0.6277, 0.3986], ["Si", 0.9942, 0.2472, 0.3536], ["Si", 0.2485, 0.9965, 0.354], ["Si", 0.002, 0.7546, 0.3558], ["Si", 0.2526, 0.5002, 0.353], ["Si", 0.4975, 0.2514, 0.3539], ["Si", 0.741, 0.99, 0.3531], ["Si", 0.4938, 0.7483, 0.3547], ["Si", 0.7511, 0.4972, 0.3546], ["Si", 0.125, 0.125, 0.3094], ["Si", 0.375, 0.375, 0.3094], ["Si", 0.125, 0.625, 0.3094], ["Si", 0.375, 0.875, 0.3094], ["Si", 0.625, 0.125, 0.3094], ["Si", 0.875, 0.375, 0.3094], ["Si", 0.625, 0.625, 0.3094], ["Si", 0.875, 0.875, 0.3094], ["Si", 0.0, 0.0, 0.2652], ["Si", 0.25, 0.25, 0.2652], ["Si", 0.0, 0.5, 0.2652], ["Si", 0.25, 0.75, 0.2652], ["Si", 0.5, 0.0, 0.2652], ["Si", 0.75, 0.25, 0.2652], ["Si", 0.5, 0.5, 0.2652], ["Si", 0.75, 0.75, 0.2652], ["Si", 0.125, 0.375, 0.221], ["Si", 0.375, 0.125, 0.221], ["Si", 0.125, 0.875, 0.221], ["Si", 0.375, 0.625, 0.221], ["Si", 0.625, 0.375, 0.221], ["Si", 0.875, 0.125, 0.221], ["Si", 0.625, 0.875, 0.221], ["Si", 0.875, 0.625, 0.221], ["Si", 0.0, 0.25, 0.1768], ["Si", 0.25, 0.0, 0.1768], ["Si", 0.0, 0.75, 0.1768], ["Si", 0.25, 0.5, 0.1768], ["Si", 0.5, 0.25, 0.1768], ["Si", 0.75, 0.0, 0.1768], ["Si", 0.5, 0.75, 0.1768], ["Si", 0.75, 0.5, 0.1768], ["Si", 0.125, 0.125, 0.1326], ["Si", 0.375, 0.375, 0.1326], ["Si", 0.125, 0.625, 0.1326], ["Si", 0.375, 0.875, 0.1326], ["Si", 0.625, 0.125, 0.1326], ["Si", 0.875, 0.375, 0.1326], ["Si", 0.625, 0.625, 0.1326], ["Si", 0.875, 0.875, 0.1326], ["Si", 0.0018, 0.0014, 0.0869], ["Si", 0.2517, 0.2471, 0.0874], ["Si", 0.9999, 0.5006, 0.0868], ["Si", 0.2479, 0.7566, 0.0896], ["Si", 0.5054, 0.9954, 0.0889], ["Si", 0.7478, 0.253, 0.0886], ["Si", 0.5035, 0.498, 0.0878], ["Si", 0.7535, 0.7484, 0.0861], ["Si", 0.1249, 0.3696, 0.0433], ["Si", 0.3858, 0.1233, 0.0454], ["Si", 0.1355, 0.8858, 0.0416], ["Si", 0.3789, 0.6332, 0.0489], ["Si", 0.6282, 0.3762, 0.0409], ["Si", 0.8742, 0.13, 0.0452], ["Si", 0.6305, 0.8758, 0.0421], ["Si", 0.8837, 0.6323, 0.0393], ["Si", 0.9757, 0.2689, 0.9981], ["Si", 0.2893, 0.9888, 0.9965], ["Si", 0.0448, 0.7365, 0.9968], ["Si", 0.2412, 0.5202, 0.0082], ["Si", 0.5267, 0.2209, 0.9988], ["Si", 0.7408, 0.0213, 0.9994], ["Si", 0.4806, 0.7688, 0.0009], ["Si", 0.7753, 0.4827, 0.998], ["O", 0.119, 0.622, 0.4546], ["O", 0.3231, 0.4697, 0.9679], ["O", 0.2866, 0.7473, 0.4957], ["Ti", 0.5555, 0.0468, 0.5882], ["O", 0.9909, 0.3084, 0.7208], ["O", 0.0558, 0.0506, 0.7112], ["O", 0.418, 0.1264, 0.5596], ["O", 0.3453, 0.5038, 0.763], ["Ti", 0.0405, 0.2691, 0.8936], ["O", 0.1307, 0.8848, 0.8734], ["O", 0.2671, 0.0599, 0.9498], ["O", 0.4896, 0.0884, 0.7733], ["Ti", 0.6025, 0.6073, 0.9163], ["O", 0.4873, 0.8173, 0.7615], ["Ti", 0.0958, 0.9948, 0.8239], ["O", 0.0841, 0.1569, 0.4553], ["O", 0.3398, 0.4603, 0.6537], ["O", 0.7598, 0.5304, 0.8669], ["O", 0.5129, 0.9554, 0.6318], ["O", 0.5155, 0.4165, 0.5911], ["O", 0.7275, 0.7381, 0.697], ["O", 0.8436, 0.4763, 0.6993], ["O", 0.598, 0.9508, 0.5415], ["O", 0.0397, 0.8637, 0.7928], ["O", 0.2349, 0.2031, 0.7146], ["Ti", 0.6868, 0.5481, 0.6983], ["O", 0.8199, 0.1052, 0.6709], ["Ti", 0.3708, 0.6943, 0.548], ["O", 0.4497, 0.9055, 0.8331], ["O", 0.1314, 0.6496, 0.83], ["O", 0.5247, 0.7007, 0.527], ["Ti", 0.8361, 0.1711, 0.6162], ["O", 0.0239, 0.218, 0.6358], ["O", 0.4761, 0.5166, 0.8935], ["O", 0.922, 0.0502, 0.5813], ["O", 0.3401, 0.9644, 0.7109], ["O", 0.2251, 0.3312, 0.5866], ["O", 0.5997, 0.3562, 0.8415], ["Ti", 0.15, 0.4563, 0.8148], ["Ti", 0.803, 0.7574, 0.7507], ["O", 0.166, 0.8894, 0.656], ["Ti", 0.2137, 0.0445, 0.6829], ["O", 0.7589, 0.7838, 0.4879], ["O", 0.6096, 0.1215, 0.4582], ["Er", 0.3757, 0.3568, 0.7173], ["O", 0.3429, 0.8628, 0.5695], ["O", 0.0171, 0.2043, 0.952], ["O", 0.5281, 0.7002, 0.9572], ["Ti", 0.6576, 0.7986, 0.5357], ["O", 0.2936, 0.5415, 0.5567], ["Ti", 0.0161, 0.9685, 0.5454], ["O", 0.466, 0.3182, 0.7821], ["O", 0.7238, 0.8179, 0.8068], ["Ti", 0.3883, 0.9633, 0.7722], ["O", 0.4919, 0.626, 0.807], ["Ti", 0.3896, 0.6697, 0.7491], ["O", 0.8098, 0.2431, 0.4845], ["O", 0.2336, 0.3097, 0.9096], ["Ti", 0.958, 0.368, 0.6629], ["Ti", 0.7955, 0.7282, 0.6373], ["O", 0.6288, 0.613, 0.4495], ["O", 0.2357, 0.737, 0.7514], ["Ti", 0.9732, 0.2752, 0.4942], ["O", 0.8719, 0.28, 0.8825], ["Ti", 0.3419, 0.1828, 0.9152], ["O", 0.9662, 0.971, 0.4876], ["Ti", 0.0634, 0.7756, 0.627], ["O", 0.2456, 0.1082, 0.63], ["Er", 0.3872, 0.3565, 0.5386], ["O", 0.2672, 0.2744, 0.4884], ["O", 0.6368, 0.7283, 0.8751], ["Ti", 0.3324, 0.9998, 0.5359], ["Ti", 0.9054, 0.9854, 0.6956], ["O", 0.9101, 0.8679, 0.6541], ["Ti", 0.802, 0.6905, 0.8491], ["O", 0.7107, 0.5318, 0.9539], ["O", 0.981, 0.4384, 0.4817], ["O", 0.0847, 0.1238, 0.8727], ["O", 0.7233, 0.5884, 0.7564], ["O", 0.4439, 0.666, 0.6066], ["Ti", 0.892, 0.5046, 0.7584], ["O", 0.4341, 0.1652, 0.8647], ["O", 0.5572, 0.4437, 0.6922], ["Ti", 0.771, 0.3715, 0.8479], ["O", 0.4722, 0.4497, 0.4857], ["O", 0.9271, 0.7274, 0.8829], ["Ti", 0.4558, 0.4609, 0.8177], ["O", 0.0625, 0.5233, 0.7652], ["O", 0.6826, 0.1509, 0.5961], ["O", 0.9808, 0.1092, 0.7907], ["O", 0.8307, 0.3364, 0.6265], ["O", 0.9552, 0.7184, 0.7291], ["O", 0.0796, 0.4591, 0.6424], ["Ti", 0.5059, 0.5226, 0.6318], ["Er", 0.3696, 0.8169, 0.6482], ["Ti", 0.1386, 0.1948, 0.5935], ["O", 0.8439, 0.3866, 0.795], ["O", 0.6756, 0.59, 0.6394], ["O", 0.1349, 0.6171, 0.9928], ["O", 0.2358, 0.0219, 0.7955], ["Ti", 0.3095, 0.4829, 0.909], ["O", 0.8923, 0.6504, 0.8002], ["Ti", 0.2225, 0.5013, 0.6149], ["O", 0.0619, 0.4169, 0.8613], ["Ti", 0.8302, 0.0302, 0.8047], ["O", 0.403, 0.9866, 0.4815], ["O", 0.049, 0.8243, 0.5708], ["O", 0.9365, 0.6544, 0.6283], ["Ti", 0.5514, 0.7896, 0.82], ["O", 0.0114, 0.2512, 0.5469], ["O", 0.2178, 0.6169, 0.9081], ["O", 0.819, 0.9731, 0.959], ["O", 0.1969, 0.6711, 0.625], ["Ti", 0.5379, 0.1935, 0.8185], ["O", 0.7051, 0.1384, 0.8168], ["O", 0.8797, 0.3795, 0.9847], ["Ti", 0.1006, 0.7239, 0.8836], ["O", 0.307, 0.4493, 0.8441], ["O", 0.4367, 0.6688, 0.6949], ["Er", 0.9794, 0.9792, 0.9194], ["O", 0.891, 0.9767, 0.8539], ["O", 0.1683, 0.0527, 0.5462], ["Ti", 0.0882, 0.2062, 0.7488], ["O", 0.7419, 0.7823, 0.5854], ["O", 0.3808, 0.8732, 0.9855], ["O", 0.6347, 0.1224, 0.9855], ["O", 0.1603, 0.3062, 0.7895], ["O", 0.4533, 0.2445, 0.9529], ["O", 0.823, 0.9414, 0.7467], ["Ti", 0.0801, 0.7119, 0.7733], ["O", 0.0441, 0.7985, 0.9488]]}, "structure_after_r2scan": {"lattice_angstrom": [[10.88, 0.0, 0.0], [0.0, 10.88, 0.0], [0.0, 0.0, 30.766]], "sites_fractional": [["Si", 0.0136, 0.0214, 0.4407], ["Si", 0.224, 0.2347, 0.4416], ["Si", 0.0227, 0.5172, 0.4393], ["Si", 0.2339, 0.7168, 0.4461], ["Si", 0.5023, 0.026, 0.4424], ["Si", 0.7266, 0.2105, 0.4421], ["Si", 0.5211, 0.511, 0.442], ["Si", 0.7226, 0.7269, 0.4405], ["Si", 0.126, 0.3768, 0.3952], ["Si", 0.3667, 0.1285, 0.3967], ["Si", 0.1344, 0.875, 0.4029], ["Si", 0.3751, 0.6189, 0.3992], ["Si", 0.6289, 0.3679, 0.4001], ["Si", 0.8663, 0.1131, 0.3953], ["Si", 0.613, 0.8749, 0.4004], ["Si", 0.8744, 0.6265, 0.3992], ["Si", 0.9956, 0.2475, 0.3537], ["Si", 0.2494, 0.9967, 0.3536], ["Si", 0.0021, 0.7538, 0.3558], ["Si", 0.2526, 0.5001, 0.3525], ["Si", 0.499, 0.2519, 0.354], ["Si", 0.7415, 0.9903, 0.3528], ["Si", 0.4947, 0.7486, 0.3543], ["Si", 0.7512, 0.497, 0.3547], ["Si", 0.125, 0.125, 0.3094], ["Si", 0.375, 0.375, 0.3094], ["Si", 0.125, 0.625, 0.3094], ["Si", 0.375, 0.875, 0.3094], ["Si", 0.625, 0.125, 0.3094], ["Si", 0.875, 0.375, 0.3094], ["Si", 0.625, 0.625, 0.3094], ["Si", 0.875, 0.875, 0.3094], ["Si", 0.0, 0.0, 0.2652], ["Si", 0.25, 0.25, 0.2652], ["Si", 0.0, 0.5, 0.2652], ["Si", 0.25, 0.75, 0.2652], ["Si", 0.5, 0.0, 0.2652], ["Si", 0.75, 0.25, 0.2652], ["Si", 0.5, 0.5, 0.2652], ["Si", 0.75, 0.75, 0.2652], ["Si", 0.125, 0.375, 0.221], ["Si", 0.375, 0.125, 0.221], ["Si", 0.125, 0.875, 0.221], ["Si", 0.375, 0.625, 0.221], ["Si", 0.625, 0.375, 0.221], ["Si", 0.875, 0.125, 0.221], ["Si", 0.625, 0.875, 0.221], ["Si", 0.875, 0.625, 0.221], ["Si", 0.0, 0.25, 0.1768], ["Si", 0.25, 0.0, 0.1768], ["Si", 0.0, 0.75, 0.1768], ["Si", 0.25, 0.5, 0.1768], ["Si", 0.5, 0.25, 0.1768], ["Si", 0.75, 0.0, 0.1768], ["Si", 0.5, 0.75, 0.1768], ["Si", 0.75, 0.5, 0.1768], ["Si", 0.125, 0.125, 0.1326], ["Si", 0.375, 0.375, 0.1326], ["Si", 0.125, 0.625, 0.1326], ["Si", 0.375, 0.875, 0.1326], ["Si", 0.625, 0.125, 0.1326], ["Si", 0.875, 0.375, 0.1326], ["Si", 0.625, 0.625, 0.1326], ["Si", 0.875, 0.875, 0.1326], ["Si", 0.0002, 0.0021, 0.0874], ["Si", 0.2504, 0.2485, 0.0879], ["Si", 0.9978, 0.5013, 0.0871], ["Si", 0.2459, 0.7578, 0.0898], ["Si", 0.5044, 0.9962, 0.0892], ["Si", 0.7466, 0.2535, 0.0886], ["Si", 0.5024, 0.4984, 0.088], ["Si", 0.7522, 0.7486, 0.0864], ["Si", 0.1214, 0.3689, 0.0438], ["Si", 0.3822, 0.1236, 0.0461], ["Si", 0.1301, 0.8857, 0.0414], ["Si", 0.3751, 0.6323, 0.0496], ["Si", 0.6246, 0.375, 0.0406], ["Si", 0.8719, 0.1289, 0.0455], ["Si", 0.63, 0.8769, 0.0425], ["Si", 0.8795, 0.6311, 0.0392], ["Si", 0.973, 0.2678, 0.9991], ["Si", 0.2847, 0.9886, 0.9984], ["Si", 0.0377, 0.7359, 0.9973], ["Si", 0.2337, 0.5222, 0.0096], ["Si", 0.5247, 0.2173, 0.9997], ["Si", 0.7396, 0.0218, 0.9994], ["Si", 0.4754, 0.7726, 0.0042], ["Si", 0.7738, 0.4791, 0.9985], ["O", 0.12, 0.6217, 0.4552], ["O", 0.3117, 0.4662, 0.9691], ["O", 0.2928, 0.7425, 0.4938], ["Ti", 0.5588, 0.035, 0.5911], ["O", 0.9989, 0.3, 0.7201], ["O", 0.0668, 0.0358, 0.7154], ["O", 0.4242, 0.1169, 0.5619], ["O", 0.3484, 0.4919, 0.759], ["Ti", 0.0409, 0.265, 0.8946], ["O", 0.1258, 0.8816, 0.8765], ["O", 0.259, 0.0573, 0.9509], ["O", 0.5029, 0.0661, 0.7779], ["Ti", 0.5905, 0.602, 0.9218], ["O", 0.4892, 0.8041, 0.763], ["Ti", 0.1036, 0.9917, 0.8269], ["O", 0.0871, 0.1565, 0.4556], ["O", 0.3429, 0.4534, 0.6535], ["O", 0.7725, 0.5018, 0.8588], ["O", 0.5109, 0.9375, 0.6324], ["O", 0.5168, 0.4101, 0.5901], ["O", 0.7334, 0.7282, 0.6986], ["O", 0.8525, 0.4724, 0.6994], ["O", 0.6037, 0.947, 0.5428], ["O", 0.0471, 0.8616, 0.797], ["O", 0.2402, 0.197, 0.7153], ["Ti", 0.693, 0.5389, 0.6978], ["O", 0.8401, 0.0796, 0.6785], ["Ti", 0.372, 0.6896, 0.5454], ["O", 0.4392, 0.8824, 0.8351], ["O", 0.1265, 0.6454, 0.8305], ["O", 0.5293, 0.6988, 0.5281], ["Ti", 0.8443, 0.1486, 0.6242], ["O", 0.0307, 0.2087, 0.6367], ["O", 0.4678, 0.5073, 0.9004], ["O", 0.9265, 0.0422, 0.5835], ["O", 0.3443, 0.9557, 0.7125], ["O", 0.2352, 0.3241, 0.5867], ["O", 0.587, 0.3535, 0.8385], ["Ti", 0.1461, 0.4568, 0.816], ["Ti", 0.8011, 0.7519, 0.7537], ["O", 0.1694, 0.8835, 0.6554], ["Ti", 0.22, 0.0353, 0.6838], ["O", 0.7613, 0.7831, 0.4879], ["O", 0.6118, 0.1219, 0.4585], ["Er", 0.3806, 0.3476, 0.7141], ["O", 0.345, 0.8541, 0.5689], ["O", 0.0148, 0.2016, 0.9526], ["O", 0.5234, 0.7035, 0.9602], ["Ti", 0.6632, 0.795, 0.5361], ["O", 0.2924, 0.5358, 0.5554], ["Ti", 0.0203, 0.9658, 0.5458], ["O", 0.4541, 0.2968, 0.7794], ["O", 0.7154, 0.7905, 0.8081], ["Ti", 0.3922, 0.9496, 0.7742], ["O", 0.488, 0.6102, 0.8065], ["Ti", 0.388, 0.6621, 0.7481], ["O", 0.8152, 0.2393, 0.4843], ["O", 0.2311, 0.3051, 0.91], ["Ti", 0.9659, 0.3583, 0.663], ["Ti", 0.8007, 0.7223, 0.6377], ["O", 0.628, 0.6145, 0.4504], ["O", 0.236, 0.7308, 0.7532], ["Ti", 0.9774, 0.274, 0.4948], ["O", 0.8749, 0.2657, 0.8798], ["Ti", 0.3381, 0.1776, 0.9169], ["O", 0.9709, 0.9716, 0.4885], ["Ti", 0.064, 0.7705, 0.626], ["O", 0.2521, 0.1024, 0.6313], ["Er", 0.3876, 0.3576, 0.537], ["O", 0.2746, 0.2672, 0.4888], ["O", 0.6359, 0.7023, 0.8759], ["Ti", 0.3385, 0.9952, 0.5363], ["Ti", 0.9219, 0.9549, 0.7032], ["O", 0.9156, 0.8586, 0.6535], ["Ti", 0.7976, 0.664, 0.8483], ["O", 0.7112, 0.527, 0.953], ["O", 0.985, 0.4367, 0.4824], ["O", 0.0879, 0.1189, 0.8748], ["O", 0.7265, 0.5731, 0.7567], ["O", 0.4404, 0.6547, 0.6061], ["Ti", 0.8903, 0.4892, 0.7595], ["O", 0.4301, 0.1576, 0.8657], ["O", 0.5607, 0.4373, 0.6923], ["Ti", 0.7666, 0.3391, 0.8429], ["O", 0.4696, 0.4567, 0.4864], ["O", 0.9223, 0.7052, 0.8815], ["Ti", 0.4469, 0.4456, 0.8127], ["O", 0.0593, 0.5219, 0.7642], ["O", 0.6877, 0.1286, 0.6063], ["O", 0.9888, 0.1079, 0.7932], ["O", 0.83, 0.3153, 0.633], ["O", 0.9592, 0.7576, 0.7294], ["O", 0.0822, 0.4515, 0.6389], ["Ti", 0.5086, 0.5159, 0.6309], ["Er", 0.3651, 0.8055, 0.646], ["Ti", 0.1463, 0.1895, 0.5936], ["O", 0.8473, 0.3595, 0.7914], ["O", 0.6772, 0.5853, 0.6396], ["O", 0.1301, 0.6184, 0.9919], ["O", 0.2426, 0.017, 0.7976], ["Ti", 0.3026, 0.4775, 0.9107], ["O", 0.8965, 0.6477, 0.796], ["Ti", 0.2275, 0.4975, 0.6137], ["O", 0.0607, 0.4141, 0.8623], ["Ti", 0.8375, 0.0416, 0.8074], ["O", 0.4095, 0.9843, 0.4822], ["O", 0.0525, 0.8186, 0.5696], ["O", 0.9401, 0.6462, 0.6278], ["Ti", 0.545, 0.7687, 0.8223], ["O", 0.0221, 0.2429, 0.547], ["O", 0.212, 0.6147, 0.9081], ["O", 0.8187, 0.9754, 0.9585], ["O", 0.1991, 0.6659, 0.6255], ["Ti", 0.532, 0.1875, 0.8196], ["O", 0.7098, 0.1553, 0.821], ["O", 0.8779, 0.3772, 0.9837], ["Ti", 0.0941, 0.7193, 0.8855], ["O", 0.305, 0.447, 0.8435], ["O", 0.4302, 0.6673, 0.6937], ["Er", 0.9802, 0.9813, 0.9216], ["O", 0.8881, 0.9767, 0.8558], ["O", 0.1736, 0.0472, 0.5481], ["Ti", 0.0967, 0.2007, 0.7495], ["O", 0.7492, 0.7774, 0.5858], ["O", 0.3776, 0.8752, 0.9863], ["O", 0.632, 0.1206, 0.9845], ["O", 0.1576, 0.3058, 0.79], ["O", 0.4486, 0.2421, 0.9537], ["O", 0.8216, 0.939, 0.7546], ["Ti", 0.0774, 0.7117, 0.7742], ["O", 0.0321, 0.7963, 0.9484]]}, "definitions": "The barrier for holes is the channel's valence edge less the insulator's, and that for electrons is the insulator's conduction edge less the channel's. By our own rule, the glass's valence edge passes over one filled level for every 20 anions, which in oxides usually puts it 0.2 to 0.7 eV under the highest, and with nitrogen can put it further. Its conduction edge passes over up to as many empty levels that are spread over fewer than ten atoms.", "run_times": ["r²SCAN and HSE06 on the channel's crystal in our DFT code (8 atoms): 26 s on 16 vCPUs (Intel Xeon).", "melt, quench and vibrations of the glass with PET-MAD, 6 runs (106 atoms): 1,819 to 2,659 s each on 4 vCPUs (AMD EPYC).", "r²SCAN relaxation of the glass in our DFT code, 6 runs (106 atoms): 191 to 647 s each on 16 vCPUs (AMD EPYC, Intel Xeon).", "levels of the glass in our DFT code, once with HSE06 and twice with dielectric-dependent PBE0, 6 runs (106 atoms): 309 to 798 s each on 16 vCPUs (AMD EPYC, Intel Xeon).", "melt and quench of the insulator on the channel with PET-MAD, 10 runs (219 atoms): 946 to 1,199 s each on 16 vCPUs (AMD EPYC).", "r²SCAN relaxation of the stack in our DFT code, 10 runs (219 atoms): 177 to 319 s each on 16 vCPUs (AMD EPYC, Intel Xeon)."]}